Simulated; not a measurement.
{"formula": "Lu2SiO5", "space_group": "C2/c", "property": "electronic permittivity and Born charges", "method": {"name": "HSE06 perturbation theory, with the ions held, on the structure from r²SCAN", "program": "dft", "known_error": "In our tests of HSE06 on 19 crystals without moments, the electronic permittivity was typically 2% from the measured one, and at worst 35% too low."}, "notes": ["The indices and the reflectance, at normal incidence, hold well below the gap and above the vibrations, and the polarisability is by Clausius and Mossotti's relation. A single permittivity is a mean over directions, and the single index and the reflectance follow from the mean electronic permittivity. The principal indices are listed lowest first, and the birefringence is their spread.", "Tensors have x along a and y in the plane of a and b, and a Born tensor is that of the atom at its site's listed position, with a row for each direction of the field. An element's sites are numbered in the structure's order.", "The structure's stability wasn't tested in HSE06.", "The remaining notes are on the crystal's structure and ground state.", "The gap in r²SCAN is typically 20 to 30% too narrow, by our tests."], "structure": {"cell": {"a": 14.257, "b": 6.641, "c": 10.224, "beta": 122.17}, "sites": [["Lu", "8f", 0.0371, 0.2438, 0.4674], ["Lu", "8f", 0.1408, 0.1225, 0.8371], ["Si", "8f", 0.1823, 0.4077, 0.3067], ["O", "8f", 0.0178, 0.0969, 0.8977], ["O", "8f", 0.0888, 0.4919, 0.1368], ["O", "8f", 0.1203, 0.2108, 0.3249], ["O", "8f", 0.2018, 0.15, 0.6769], ["O", "8f", 0.202, 0.4282, 0.9367]], "relaxed_in": "r²SCAN", "starting_structure": "a measured one from the Crystallography Open Database"}, "values": {"electronic_permittivity": 3.2, "refractive_index": 1.79, "principal_refractive_indices": [1.782, 1.784, 1.802], "birefringence": 0.02, "reflectance_below_the_gap": 0.08, "electronic_polarisability_Å3_per_formula_unit": 10.4, "electronic_permittivity_tensor": [[3.19, 0, -0.02], [0, 3.18, 0], [-0.02, 0, 3.24]], "born_charges_e": [{"site": "Lu1", "mean": 3.63, "tensor": [[3.35, -0.12, -0.19], [-0.13, 3.71, -0.03], [-0.21, -0.02, 3.83]]}, {"site": "Lu2", "mean": 3.66, "tensor": [[3.74, 0.44, -0.02], [0.41, 3.53, 0.13], [0.1, 0.12, 3.71]]}, {"site": "Si", "mean": 3.25, "tensor": [[3.45, 0.12, 0.26], [0.08, 3.18, 0.1], [0.14, 0.03, 3.12]]}, {"site": "O1", "mean": -2.31, "tensor": [[-2.7, 0.2, 0.41], [0.24, -1.97, 0], [0.42, 0.06, -2.27]]}, {"site": "O2", "mean": -2.02, "tensor": [[-1.45, -0.27, -0.37], [-0.26, -2.27, 0.35], [-0.38, 0.26, -2.35]]}, {"site": "O3", "mean": -2.1, "tensor": [[-2.02, -0.4, 0.19], [-0.43, -2.48, 0.13], [0.22, 0.14, -1.8]]}, {"site": "O4", "mean": -2.06, "tensor": [[-2.89, 0.25, -0.01], [0.29, -1.37, 0.18], [-0.05, 0.16, -1.91]]}, {"site": "O5", "mean": -2.05, "tensor": [[-1.47, -0.21, -0.28], [-0.2, -2.33, 0.25], [-0.23, 0.26, -2.34]]}]}, "measured": ["Measured: refractive index 1.82 (mean index).", "Measured: refractive index 1.82."], "ground_state": {"method": "r²SCAN", "program": "dft", "energy_above_hull_meV_per_atom": 0, "magnetic_order": "none"}, "notes_on_the_results": {"notes": ["The remaining notes are on the crystal's structure and ground state.", "An estimate puts this formula's other structure higher. It rests on a stored DFT result in the DFT code's r²SCAN."]}, "run_times": {"this_property": ["HSE06 single point (32 atoms, 12 k-points): 2.0 min on 16 vCPUs (AMD EPYC).", "HSE06 DFPT permittivity and Born charges with their ground state (32 atoms, 12 k-points): 9.4 min on 16 vCPUs (AMD EPYC).", "Together these used 3.1 vCPU-hours."]}}